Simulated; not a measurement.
{"formula": "SrMg2As2", "space_group": "P-3m1", "property": "point defect", "of": {"defect": "Mg on Sr's site"}, "method": {"name": "DD-RSH-CAM supercell at one k-point, with the atoms held where r²SCAN+rVV10 left them after a search in PBEsol, and corrected for its size", "program": "VASP 6.6.1, with our DFT code for the band gap and the permittivities, and pydefect 0.10.1 for the correction"}, "notes": ["Charges from +2 to −2 were calculated, in a supercell of 50 atoms whose images lie 10.6 Å apart. There, at one mean-value k-point, away from Γ, VASP relaxed 16 defect structures with PBEsol, and then, with r²SCAN+rVV10, the best at each charge that the defect held. A relaxation stops, often at its first step in the second functional, once it is predicted to gain under 4 meV more in the first or 8 meV in the second, and that gain is counted. One that runs out of steps may have up to 50 meV left. The size correction (after Kumagai and Oba) uses a static permittivity of 12.4 to 14.2 by axis.", "An electron that might trap itself beside it wasn't sought. Only the nearest neighbours are listed, so longer bonds may be left out.", "The remaining notes are on the crystal's structure and ground state.", "The gap in r²SCAN+rVV10 is typically 20 to 30% too narrow, by our tests."], "structure": {"cell": {"a": 4.401, "c": 7.385}, "sites": [["Sr", "1a", 0, 0, 0], ["Mg", "2d", "1/3", "2/3", 0.3715], ["As", "2d", "1/3", "2/3", 0.738]], "relaxed_in": "r²SCAN+rVV10", "starting_structure": "a calculated one from the Materials Project"}, "values": {"host_band_gap_eV": 2.14, "stable_charges": [0], "transition_levels": []}, "ground_state": {"method": "r²SCAN+rVV10", "program": "our DFT code", "energy_above_hull_meV_per_atom": 0, "magnetic_order": "none"}, "notes_on_the_results": {"notes": ["VASP then ran DD-RSH-CAM on one of the defect's structures and on the perfect cell, with the atoms held. Those are the states that were stable in r²SCAN or might become so, and the hybrid hasn't tested any other charge. The valence-band top is the perfect cell's highest level, moved by r²SCAN's step from its k-point to the true top, and the gap of 2.1 eV is DD-RSH-CAM's by our DFT code. DD-RSH-CAM's share of exact exchange falls from 100% at short range to 13% at long range, which is the inverse of the crystal's electronic permittivity, and is half way between at 0.4 Å.", "The defect is neutral at every Fermi level, with no level found in the gap. No positive state was found to be stable in the gap. No negative state was found to be stable in the gap.", "Counting from the valence-band top, the study from r²SCAN+rVV10's energies, in HSE06's gap of 2.0 eV, has no level in the gap.", "At a charge of 0, it has 6 As at 3.08 to 3.12 Å and 6 Mg at 3.72 Å, where Sr had 6 As at 3.19 Å and 6 Mg at 3.74 Å."], "on_the_method": {"known_error": "This sort of defect wasn't checked systematically, but donors' levels deeper than 0.1 eV were 0.4 eV from measured ones on average, and anion vacancies' 0.2 eV."}}, "run_times": {"this_property": ["Our DFT code, r²SCAN DFPT permittivity and Born charges with their ground state (5 atoms, 144 k-points, 320-point k-mesh for the density and further k-points of its own for the field's response): 38 s on 4 vCPUs (AMD EPYC).", "Our DFT code, RPA@r²SCAN dielectric matrix at one q-point with its ground state (5 atoms, 9 k-points, 1,112 empty bands, 150 eV screening cutoff): 17 s on 16 vCPUs (AMD EPYC).", "Our DFT code, DD-RSH-CAM single point (5 atoms, 75 k-points): 12 s on 16 vCPUs (AMD EPYC).", "Our DFT code, DD-RSH-CAM's screened stand-in single point with band energies (5 atoms, 75 k-points, bands at 4 k-points): 27 s on 16 vCPUs (AMD EPYC).", "Our DFT code, r²SCAN single point, 2 runs (5 atoms): 6 s (75 k-points) and 7 s (375 k-points) on 4 vCPUs (AMD EPYC).", "Our DFT code, r²SCAN single point with band energies, 2 runs (5 atoms, 75 k-points): 7 s (bands at 25 k-points) and 9 s (bands at 69 k-points) on 4 vCPUs (AMD EPYC).", "Our DFT code, HSE06 single point with band energies (5 atoms, 75 k-points, bands at 4 k-points): 20 s on 16 vCPUs (AMD EPYC).", "Our DFT code, r²SCAN single point with band energies (5 atoms, 196 k-points, bands at 4 k-points): 6 s on 4 vCPUs (AMD EPYC).", "Our DFT code, r²SCAN DFPT Γ-point phonons, permittivity and Born charges with their ground state (5 atoms, 144 k-points, 320-point k-mesh for the density and further k-points of its own for the field's response): 20 s on 16 vCPUs (AMD EPYC).", "pydefect, finite-size charge corrections, 14 runs: 2 to 3 s each on 4 vCPUs (AMD EPYC), summing to 29 s.", "Its runs, timed or not, include those on the perfect crystal, and the semilocal search for the defect's structures."]}}